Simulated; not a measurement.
{"pair": "As–Sb", "atomic_numbers": [33, 51], "series": ["Short-range repulsion between As and another atom", "Short-range repulsion between Sb and another atom"], "about": "The energy of two neutral atoms as they're pushed together, over that of the separate atoms in the same method. It sets how an ion scatters and slows in plasma etching, sputtering and implantation. Each value is that of the lowest electronic state found with the nuclei at rest. A real collision can be too fast to stay in that state, and can eject electrons, and in a solid the neighbours change the last few eV.", "method": "All-electron calculations in PySCF, spin-unrestricted, with scalar relativity (spin-free X2C), Gaussian nuclei, density fitting and no spin–orbit coupling. The basis is Dyall's uncontracted all-electron triple-zeta one, to which we added even-tempered diffuse functions, and d and f functions in its gaps. It has no counterpoise correction. Of the functionals, r²SCAN is the main one, and only ωB97M-V has a term for dispersion.", "search": "At each distance r²SCAN searched the spins and the numbers of filled σ, π, δ and φ orbitals, in the like double-zeta basis, with real orbitals and the symmetry C2v. It moved one electron at a time, tried the neighbouring distances' configurations and orbitals, and tried opposite spins on the two atoms. The other methods ranked up to twelve of its configurations within 2 eV of its lowest, in that basis. Its own lowest few and each of theirs were then run in the triple-zeta basis, where each method gives its lowest. They all start from r²SCAN's orbitals, so they can miss a state that it puts higher or lacks, as where Hartree–Fock would part the two spins further, or slide into another of the same symmetry. No solution's stability was tested, so one may be a saddle point, and too high. For each free atom, up to eight within 2 eV were run in every method. A d-block atom was also run from every high-spin filling of its s and d orbitals, and of their hybrids. Under about 100 eV, Hartree–Fock then made a like search of its own for the pair, and gives the lower of its two results. MP2 and CCSD(T) weren't run on that search's states.", "correlated_methods": "CCSD(T) is unrestricted MP2 in the triple-zeta basis, plus the difference between CCSD(T) and MP2 in the double-zeta one, without its highest empty orbitals. For the pair it's the lowest over the configurations that are lowest in r²SCAN, ωB97M-V or MP2. A run with an amplitude over 0.6 has broken down, and isn't counted, for the pair or for an atom. CCSD(T) also needs the same Hartree–Fock determinant in both bases. So under 100 eV it isn't given where a jump in the difference between their MP2 correlation energies suggests otherwise, as at about 0.2% of points. MP2 and CCSD(T) correlate the outer 30 of the 84 electrons, and are given only at distances where a gap still lies between those and the rest. In MP2 tests of four heavy pairs that freeze shallow shells, that raised the repulsion by up to 4% at 20 to 110 eV, and by up to 16% at a few eV.", "formulas": "ZBL, Kr–C and Molière aren't calculations of this pair. They're the general screened Coulomb formulas that simulators of sputtering and implantation use, with the last two on Firsov's screening length, as in SDTrimSP's manual (Mutzke et al., report IPP 2019-02).", "numerical_checks": "A sample of 89 pairs was searched again, about twice as widely. Atoms with open d shells are the hardest to search, and there is one such atom in 39 of those pairs, and two in 14. Of the sample's 1845 distances, the second search was over 0.05 eV lower at 5 (at worst by 0.08 eV, for Mg–La at 2.2 Å, or 4% of its energy of 2.11 eV), and the first at 4 (at worst by 0.12 eV, for Br–Zr at 2 Å, or 7.1% of its energy of -1.67 eV). At 24 test geometries of 12 pairs, a much finer grid, exact integrals on the same density, and dropping fewer nearly dependent functions each moved r²SCAN's repulsion by at most 0.004 eV, and at most 0.7%.", "lab_check": "This sort of pair hasn't been checked against measurements, which we have only for pairs of noble gases. Pairs of noble gases missed our check against 26 curves of 14 pairs, which were fitted to the scattering of fast beams between 1954 and 1974, and mostly come from one review (Leonas, Sov. Phys. Usp. 15, 266 (1973)). At the middles of those curves, from 0.4 to 78 eV, r²SCAN's closest approach is off by a mean 5.4% (the mark was 5%, the signed mean is +3.7% and the worst 13%), CCSD(T)'s by 5.4% and the ZBL formula's by 9.7%. In its changes between pairs, of a mean 0.61 Å, r²SCAN is off by 21% (the mark was a third), with the right sign in 219 of the 222 over 0.1 Å.", "free_atoms_in_r²SCAN": {"As": {"spin": 3, "highest_filled_level_eV": -6.31}, "Sb": {"spin": 3, "highest_filled_level_eV": -5.83}}, "energies_eV": [{"distance_Å": 0.3, "r²SCAN": 10076.7, "LDA": 10049.8, "PBE0": 10070.1, "ωB97M-V": 10075.7, "Hartree–Fock": 10089.9, "ZBL": 10373.3, "Kr–C": 9899.8, "Molière": 10487.0}, {"distance_Å": 0.35, "r²SCAN": 6813.6, "LDA": 6791.0, "PBE0": 6808.8, "ωB97M-V": 6813.6, "Hartree–Fock": 6827.5, "ZBL": 6954.5, "Kr–C": 6632.0, "Molière": 7346.5}, {"distance_Å": 0.4, "r²SCAN": 4816.6, "LDA": 4798.2, "PBE0": 4814.0, "ωB97M-V": 4817.8, "Hartree–Fock": 4832.4, "ZBL": 4825.4, "Kr–C": 4587.0, "Molière": 5307.8}, {"distance_Å": 0.45, "r²SCAN": 3392.9, "LDA": 3379.4, "PBE0": 3390.5, "ωB97M-V": 3393.8, "Hartree–Fock": 3401.7, "ZBL": 3441.4, "Kr–C": 3255.4, "Molière": 3920.2}, {"distance_Å": 0.5, "r²SCAN": 2438.7, "LDA": 2426.9, "PBE0": 2436.7, "ωB97M-V": 2439.4, "Hartree–Fock": 2446.5, "ZBL": 2509.9, "Kr–C": 2360.3, "Molière": 2942.6}, {"distance_Å": 0.6, "r²SCAN": 1367.7, "LDA": 1358.6, "PBE0": 1366.8, "ωB97M-V": 1368.8, "Hartree–Fock": 1376.2, "ZBL": 1406.7, "Kr–C": 1306.2, "Molière": 1715.7}, {"distance_Å": 0.7, "r²SCAN": 820.5, "LDA": 813.0, "PBE0": 819.8, "ωB97M-V": 821.2, "Hartree–Fock": 828.7, "ZBL": 830.9, "Kr–C": 762.1, "Molière": 1032.4}, {"distance_Å": 0.8, "r²SCAN": 501.2, "LDA": 495.1, "PBE0": 500.8, "ωB97M-V": 501.9, "Hartree–Fock": 508.4, "MP2": 502.8, "CCSD(T)": 503.7, "ZBL": 510.3, "Kr–C": 462.2, "Molière": 635.0}, {"distance_Å": 0.9, "r²SCAN": 305.7, "LDA": 300.9, "PBE0": 305.5, "ωB97M-V": 306.3, "Hartree–Fock": 311.4, "MP2": 305.9, "CCSD(T)": 306.8, "ZBL": 323.1, "Kr–C": 288.5, "Molière": 396.9}, {"distance_Å": 1.0, "r²SCAN": 189.4, "LDA": 185.5, "PBE0": 189.3, "ωB97M-V": 189.8, "Hartree–Fock": 193.9, "MP2": 189.0, "CCSD(T)": 189.8, "ZBL": 209.8, "Kr–C": 184.0, "Molière": 251.2}, {"distance_Å": 1.1, "r²SCAN": 120.1, "LDA": 116.8, "PBE0": 120.1, "ωB97M-V": 120.4, "Hartree–Fock": 124.1, "MP2": 119.6, "CCSD(T)": 120.2, "ZBL": 139.3, "Kr–C": 119.2, "Molière": 160.6}, {"distance_Å": 1.2, "r²SCAN": 77.59, "LDA": 74.67, "PBE0": 77.56, "ωB97M-V": 77.73, "Hartree–Fock": 81.31, "MP2": 77.04, "CCSD(T)": 77.64, "ZBL": 94.27, "Kr–C": 78.23, "Molière": 103.5}, {"distance_Å": 1.3, "r²SCAN": 50.41, "LDA": 47.78, "PBE0": 50.4, "ωB97M-V": 50.46, "Hartree–Fock": 53.99, "MP2": 49.92, "CCSD(T)": 50.48, "ZBL": 64.94, "Kr–C": 51.84, "Molière": 67.22}, {"distance_Å": 1.4, "r²SCAN": 32.41, "LDA": 30.0, "PBE0": 32.38, "ωB97M-V": 32.39, "Hartree–Fock": 35.86, "MP2": 32.0, "CCSD(T)": 32.5, "ZBL": 45.47, "Kr–C": 34.62, "Molière": 43.9}, {"distance_Å": 1.5, "r²SCAN": 20.18, "LDA": 17.96, "PBE0": 20.16, "ωB97M-V": 20.12, "Hartree–Fock": 23.51, "MP2": 19.86, "CCSD(T)": 20.3, "ZBL": 32.3, "Kr–C": 23.26, "Molière": 28.82}, {"distance_Å": 1.6, "r²SCAN": 11.8, "LDA": 9.762, "PBE0": 11.78, "ωB97M-V": 11.72, "Hartree–Fock": 15.02, "MP2": 11.57, "CCSD(T)": 11.94, "ZBL": 23.26, "Kr–C": 15.72, "Molière": 19.0}, {"distance_Å": 1.8, "r²SCAN": 2.249, "LDA": 0.492, "PBE0": 2.249, "ωB97M-V": 2.205, "Hartree–Fock": 5.321, "MP2": 2.17, "CCSD(T)": 2.414, "ZBL": 12.5, "Kr–C": 7.264, "Molière": 8.354}, {"distance_Å": 2.0, "r²SCAN": -1.804, "LDA": -3.385, "PBE0": -1.77, "ωB97M-V": -1.745, "Hartree–Fock": 1.266, "MP2": -1.784, "CCSD(T)": -1.636, "ZBL": 6.987, "Kr–C": 3.403, "Molière": 3.719}, {"distance_Å": 2.2, "r²SCAN": -3.102, "LDA": -4.599, "PBE0": -3.029, "ωB97M-V": -2.898, "Hartree–Fock": -0.259, "MP2": -3.074, "CCSD(T)": -2.968, "ZBL": 4.027, "Kr–C": 1.611, "Molière": 1.672}], "closest_approach": {"about": "The turning point of a head-on collision with that energy in the centre-of-mass frame, by interpolating each method's energies.", "values": [{"energy_eV": 1, "distance_Å": {"r²SCAN": 1.845, "LDA": 1.783, "PBE0": 1.845, "ωB97M-V": 1.843, "Hartree–Fock": 2.022, "MP2": 1.843, "CCSD(T)": 1.851, "ZBL": 2.743, "Kr–C": 2.329, "Molière": 2.33}, "formulas'_errors_in_%_of_r²SCAN's_distance": {"ZBL": 48.7, "Kr–C": 26.2, "Molière": 26.3}, "of_the_methods_but_Hartree–Fock": {"spread_in_%_of_r²SCAN's_distance": 3.7, "against_ZBL": "all stop the atoms closer together"}}, {"energy_eV": 3, "distance_Å": {"r²SCAN": 1.776, "LDA": 1.726, "PBE0": 1.776, "ωB97M-V": 1.774, "Hartree–Fock": 1.893, "MP2": 1.773, "CCSD(T)": 1.781, "ZBL": 2.311, "Kr–C": 2.033, "Molière": 2.054}, "formulas'_errors_in_%_of_r²SCAN's_distance": {"ZBL": 30.1, "Kr–C": 14.5, "Molière": 15.6}, "of_the_methods_but_Hartree–Fock": {"spread_in_%_of_r²SCAN's_distance": 3.1, "against_ZBL": "all stop the atoms closer together"}}, {"energy_eV": 10, "distance_Å": {"r²SCAN": 1.627, "LDA": 1.596, "PBE0": 1.627, "ωB97M-V": 1.626, "Hartree–Fock": 1.683, "MP2": 1.624, "CCSD(T)": 1.63, "ZBL": 1.875, "Kr–C": 1.717, "Molière": 1.756}, "formulas'_errors_in_%_of_r²SCAN's_distance": {"ZBL": 15.2, "Kr–C": 5.5, "Molière": 7.9}, "of_the_methods_but_Hartree–Fock": {"spread_in_%_of_r²SCAN's_distance": 2.0, "against_ZBL": "all stop the atoms closer together"}}, {"energy_eV": 30, "distance_Å": {"r²SCAN": 1.417, "LDA": 1.4, "PBE0": 1.417, "ωB97M-V": 1.417, "Hartree–Fock": 1.443, "MP2": 1.414, "CCSD(T)": 1.418, "ZBL": 1.522, "Kr–C": 1.436, "Molière": 1.49}, "formulas'_errors_in_%_of_r²SCAN's_distance": {"ZBL": 7.4, "Kr–C": 1.3, "Molière": 5.2}, "of_the_methods_but_Hartree–Fock": {"spread_in_%_of_r²SCAN's_distance": 1.2, "against_ZBL": "all stop the atoms closer together"}}, {"energy_eV": 100, "distance_Å": {"r²SCAN": 1.142, "LDA": 1.134, "PBE0": 1.141, "ωB97M-V": 1.142, "Hartree–Fock": 1.151, "MP2": 1.14, "CCSD(T)": 1.142, "ZBL": 1.185, "Kr–C": 1.141, "Molière": 1.208}, "formulas'_errors_in_%_of_r²SCAN's_distance": {"ZBL": 3.8, "Kr–C": 0.0, "Molière": 5.8}, "of_the_methods_but_Hartree–Fock": {"spread_in_%_of_r²SCAN's_distance": 0.7, "against_ZBL": "all stop the atoms closer together"}}, {"energy_eV": 300, "distance_Å": {"r²SCAN": 0.904, "LDA": 0.901, "PBE0": 0.904, "ωB97M-V": 0.904, "Hartree–Fock": 0.908, "MP2": 0.904, "CCSD(T)": 0.905, "ZBL": 0.917, "Kr–C": 0.891, "Molière": 0.961}, "formulas'_errors_in_%_of_r²SCAN's_distance": {"ZBL": 1.4, "Kr–C": -1.4, "Molière": 6.3}, "of_the_methods_but_Hartree–Fock": {"spread_in_%_of_r²SCAN's_distance": 0.4, "against_ZBL": "all stop the atoms closer together"}}, {"energy_eV": 1000, "distance_Å": {"r²SCAN": 0.66, "LDA": 0.659, "PBE0": 0.66, "ωB97M-V": 0.661, "Hartree–Fock": 0.662, "ZBL": 0.664, "Kr–C": 0.649, "Molière": 0.706}, "formulas'_errors_in_%_of_r²SCAN's_distance": {"ZBL": 0.5, "Kr–C": -1.8, "Molière": 7.0}, "of_the_methods_but_Hartree–Fock": {"spread_in_%_of_r²SCAN's_distance": 0.3, "against_ZBL": "all stop the atoms closer together"}}, {"energy_eV": 3000, "distance_Å": {"r²SCAN": 0.4682, "LDA": 0.4676, "PBE0": 0.4681, "ωB97M-V": 0.4683, "Hartree–Fock": 0.4686, "ZBL": 0.4714, "Kr–C": 0.4624, "Molière": 0.4966}, "formulas'_errors_in_%_of_r²SCAN's_distance": {"ZBL": 0.7, "Kr–C": -1.2, "Molière": 6.1}, "of_the_methods_but_Hartree–Fock": {"spread_in_%_of_r²SCAN's_distance": 0.1, "against_ZBL": "all stop the atoms closer together"}}]}, "momentum_transfer_cross_section": {"about": "The classical scattering integral of 1 − cos θ over the impact area, at that energy in the centre-of-mass frame, by our own quadrature. A calculated curve counts only where it's positive, so the pair's attraction is left out. The nuclear stopping is the energy that the moving atom loses to one at rest, integrated over the impact area, and so is that area times half its loss in a head-on collision. It's for the elements' mean masses, and leaves out electronic stopping.", "values": [{"energy_eV": 100, "area_Å²": {"r²SCAN": 4.75, "LDA": 4.68, "PBE0": 4.75, "ωB97M-V": 4.75, "Hartree–Fock": 4.83, "MP2": 4.73, "CCSD(T)": 4.75, "ZBL": 5.12, "Kr–C": 4.71, "Molière": 5.2}, "formulas'_errors_in_%_of_r²SCAN's_area": {"ZBL": 7.8, "Kr–C": -0.8, "Molière": 9.5}, "nuclear_stopping": {"As on Sb": {"energy_in_the_laboratory_eV": 162, "eV_Å²": {"r²SCAN": 362.0, "ZBL": 390.0}}, "Sb on As": {"energy_in_the_laboratory_eV": 263, "eV_Å²": {"r²SCAN": 588.0, "ZBL": 634.0}}}}, {"energy_eV": 300, "area_Å²": {"r²SCAN": 3.02, "LDA": 3.0, "PBE0": 3.02, "ωB97M-V": 3.03, "Hartree–Fock": 3.05, "MP2": 3.02, "CCSD(T)": 3.02, "ZBL": 3.14, "Kr–C": 2.96, "Molière": 3.39}, "formulas'_errors_in_%_of_r²SCAN's_area": {"ZBL": 3.9, "Kr–C": -2.1, "Molière": 12.2}, "nuclear_stopping": {"As on Sb": {"energy_in_the_laboratory_eV": 485, "eV_Å²": {"r²SCAN": 691.0, "ZBL": 717.0}}, "Sb on As": {"energy_in_the_laboratory_eV": 788, "eV_Å²": {"r²SCAN": 1120.0, "ZBL": 1170.0}}}}, {"energy_eV": 1000, "area_Å²": {"r²SCAN": 1.7, "LDA": 1.69, "PBE0": 1.7, "ωB97M-V": 1.7, "Hartree–Fock": 1.71, "ZBL": 1.71, "Kr–C": 1.63, "Molière": 1.92}, "formulas'_errors_in_%_of_r²SCAN's_area": {"ZBL": 0.5, "Kr–C": -4.2, "Molière": 13.3}, "nuclear_stopping": {"As on Sb": {"energy_in_the_laboratory_eV": 1615, "eV_Å²": {"r²SCAN": 1290.0, "ZBL": 1300.0}}, "Sb on As": {"energy_in_the_laboratory_eV": 2625, "eV_Å²": {"r²SCAN": 2100.0, "ZBL": 2110.0}}}}, {"energy_eV": 3000, "area_Å²": {"r²SCAN": 0.885, "LDA": 0.882, "PBE0": 0.884, "ωB97M-V": 0.885, "Hartree–Fock": 0.887, "ZBL": 0.897, "Kr–C": 0.861, "Molière": 1.01}, "formulas'_errors_in_%_of_r²SCAN's_area": {"ZBL": 1.4, "Kr–C": -2.7, "Molière": 14.5}, "nuclear_stopping": {"As on Sb": {"energy_in_the_laboratory_eV": 4846, "eV_Å²": {"r²SCAN": 2020.0, "ZBL": 2050.0}}, "Sb on As": {"energy_in_the_laboratory_eV": 7875, "eV_Å²": {"r²SCAN": 3290.0, "ZBL": 3330.0}}}}]}, "electronic_states": {"about": "In r²SCAN. The screening is the energy as a share of the bare nuclei's repulsion. The spin is the excess of electrons with one spin over those with the other, or 2S. Where S² is well over S(S + 1), the determinant mixes several spin states, and its spin needn't be the true ground state's. Other methods' spins are given where their lowest configuration's differs. A dipole is positive if the second atom's end is. The next configuration's energy is over the lowest's, and is given only where one that was run lies within 1 eV. It has to differ in its numbers of σ, π, δ or φ electrons, or of doubly filled orbitals.", "values": [{"distance_Å": 0.3, "screening": 0.125, "electrons": "32 σ, 36 π, 12 δ, 4 φ", "spin": 0, "S²": 0.0, "highest_filled_level_eV": -2.93, "dipole_D": -1.13, "spin_in_other_methods": {"Hartree–Fock": 2}, "next_configuration_eV": 0.29, "starts_tried": 13}, {"distance_Å": 0.35, "screening": 0.0984, "electrons": "32 σ, 36 π, 12 δ, 4 φ", "spin": 0, "S²": 0.0, "highest_filled_level_eV": -3.76, "dipole_D": -2.03, "starts_tried": 12}, {"distance_Å": 0.4, "screening": 0.0795, "electrons": "32 σ, 36 π, 13 δ, 3 φ", "spin": 2, "S²": 2.0, "highest_filled_level_eV": -1.07, "dipole_D": -0.85, "spin_in_other_methods": {"LDA": 0}, "next_configuration_eV": 0.3, "starts_tried": 27}, {"distance_Å": 0.45, "screening": 0.063, "electrons": "33 σ, 36 π, 14 δ, 1 φ", "spin": 4, "S²": 6.0, "highest_filled_level_eV": -2.64, "dipole_D": -1.03, "next_configuration_eV": 0.67, "starts_tried": 31}, {"distance_Å": 0.5, "screening": 0.0503, "electrons": "34 σ, 36 π, 14 δ", "spin": 0, "S²": 1.02, "highest_filled_level_eV": -3.75, "dipole_D": -3.11, "spin_in_other_methods": {"LDA": 2, "PBE0": 2, "ωB97M-V": 2}, "next_configuration_eV": 0.72, "starts_tried": 24}, {"distance_Å": 0.6, "screening": 0.0339, "electrons": "35 σ, 36 π, 13 δ", "spin": 2, "S²": 2.01, "highest_filled_level_eV": -3.26, "dipole_D": -1.71, "next_configuration_eV": 0.46, "starts_tried": 24}, {"distance_Å": 0.7, "screening": 0.0237, "electrons": "36 σ, 36 π, 12 δ", "spin": 0, "S²": 0.0, "highest_filled_level_eV": -2.35, "dipole_D": -1.68, "next_configuration_eV": 0.16, "starts_tried": 16}, {"distance_Å": 0.8, "screening": 0.0165, "electrons": "36 σ, 36 π, 12 δ", "spin": 0, "S²": 0.0, "highest_filled_level_eV": -2.42, "dipole_D": -1.06, "next_configuration_eV": 0.44, "starts_tried": 12}, {"distance_Å": 0.9, "screening": 0.0114, "electrons": "36 σ, 36 π, 12 δ", "spin": 0, "S²": 0.0, "highest_filled_level_eV": -2.74, "dipole_D": -0.27, "next_configuration_eV": 0.84, "starts_tried": 12}, {"distance_Å": 1.0, "screening": 0.00782, "electrons": "36 σ, 36 π, 12 δ", "spin": 0, "S²": 0.0, "highest_filled_level_eV": -3.17, "dipole_D": 0.21, "starts_tried": 8}, {"distance_Å": 1.1, "screening": 0.00545, "electrons": "36 σ, 36 π, 12 δ", "spin": 0, "S²": 0.0, "highest_filled_level_eV": -3.6, "dipole_D": 0.41, "starts_tried": 8}, {"distance_Å": 1.2, "screening": 0.00384, "electrons": "36 σ, 36 π, 12 δ", "spin": 0, "S²": 0.0, "highest_filled_level_eV": -4.03, "dipole_D": 0.48, "starts_tried": 10}, {"distance_Å": 1.3, "screening": 0.0027, "electrons": "36 σ, 36 π, 12 δ", "spin": 0, "S²": 0.0, "highest_filled_level_eV": -4.44, "dipole_D": 0.51, "starts_tried": 10}, {"distance_Å": 1.4, "screening": 0.00187, "electrons": "36 σ, 36 π, 12 δ", "spin": 0, "S²": 0.0, "highest_filled_level_eV": -4.84, "dipole_D": 0.55, "starts_tried": 10}, {"distance_Å": 1.5, "screening": 0.00125, "electrons": "36 σ, 36 π, 12 δ", "spin": 0, "S²": 0.0, "highest_filled_level_eV": -5.22, "dipole_D": 0.6, "starts_tried": 10}, {"distance_Å": 1.6, "screening": 0.000779, "electrons": "36 σ, 36 π, 12 δ", "spin": 0, "S²": 0.0, "highest_filled_level_eV": -5.56, "dipole_D": 0.66, "starts_tried": 10}, {"distance_Å": 1.8, "screening": 0.000167, "electrons": "36 σ, 36 π, 12 δ", "spin": 0, "S²": 0.0, "highest_filled_level_eV": -6.1, "dipole_D": 0.77, "starts_tried": 9}, {"distance_Å": 2.0, "screening": -0.000149, "electrons": "36 σ, 36 π, 12 δ", "spin": 0, "S²": 0.0, "highest_filled_level_eV": -6.45, "dipole_D": 0.85, "starts_tried": 10}, {"distance_Å": 2.2, "screening": -0.000282, "electrons": "36 σ, 36 π, 12 δ", "spin": 0, "S²": 0.0, "highest_filled_level_eV": -6.53, "dipole_D": 0.91, "starts_tried": 16}]}, "convergence_with_the_basis": [{"distance_Å": 0.45, "r²SCAN_eV": {"double_zeta": 3428.4, "triple_zeta": 3392.9, "quadruple_zeta": 3385.9}, "triple_over_quadruple_in_%": 0.2}, {"distance_Å": 0.9, "r²SCAN_eV": {"double_zeta": 308.3, "triple_zeta": 305.7, "quadruple_zeta": 305.0}, "triple_over_quadruple_in_%": 0.2}, {"distance_Å": 1.4, "r²SCAN_eV": {"double_zeta": 32.58, "triple_zeta": 32.41, "quadruple_zeta": 32.27}, "triple_over_quadruple_in_%": 0.4}, {"distance_Å": 1.8, "r²SCAN_eV": {"double_zeta": 2.282, "triple_zeta": 2.249, "quadruple_zeta": 2.217}, "triple_over_quadruple_in_%": 1.4}], "against_VASP": {"about": "How close VASP's PAW files can come. These are other runs than those above: r²SCAN without spin and with Fermi smearing of 0.3 eV, for the pair and its atoms, so that both codes treat spin and occupations alike. The values are free energies. VASP had its PBE-made files, a cubic box of 11 Å and the stated cutoff. Its error is against PySCF with all electrons, and includes those of its frozen cores, its overlapping spheres, its cutoff and its box, and that of PySCF's basis. The box's reached 3.5% in tests with Cs, at 3 eV. VASP's error is given as a percentage only where the all-electron repulsion is over 3 eV. A null is a run that didn't converge or finish, as VASP's may not where its spheres overlap far.", "values": [{"distance_Å": 1.0, "all_electrons_eV": 187.6, "VASP_eV": {"As and Sb at 400 eV": 119.7, "As_d and Sb at 400 eV": 82.96, "As_sv_GW and Sb_sv_GW at 900 eV": 179.9}, "error_in_%": {"As and Sb at 400 eV": -36.2, "As_d and Sb at 400 eV": -55.8, "As_sv_GW and Sb_sv_GW at 900 eV": -4.1}}, {"distance_Å": 1.1, "all_electrons_eV": 118.3, "VASP_eV": {"As and Sb at 400 eV": 89.94, "As_d and Sb at 400 eV": 64.1, "As_sv_GW and Sb_sv_GW at 900 eV": 113.0}, "error_in_%": {"As and Sb at 400 eV": -24.0, "As_d and Sb at 400 eV": -45.8, "As_sv_GW and Sb_sv_GW at 900 eV": -4.5}}, {"distance_Å": 1.2, "all_electrons_eV": 75.79, "VASP_eV": {"As and Sb at 400 eV": 65.69, "As_d and Sb at 400 eV": 50.14, "As_sv_GW and Sb_sv_GW at 900 eV": 73.83}, "error_in_%": {"As and Sb at 400 eV": -13.3, "As_d and Sb at 400 eV": -33.8, "As_sv_GW and Sb_sv_GW at 900 eV": -2.6}}, {"distance_Å": 1.3, "all_electrons_eV": 48.62, "VASP_eV": {"As and Sb at 400 eV": 45.95, "As_d and Sb at 400 eV": 38.08, "As_sv_GW and Sb_sv_GW at 900 eV": 48.22}, "error_in_%": {"As and Sb at 400 eV": -5.5, "As_d and Sb at 400 eV": -21.7, "As_sv_GW and Sb_sv_GW at 900 eV": -0.8}}, {"distance_Å": 1.4, "all_electrons_eV": 30.62, "VASP_eV": {"As and Sb at 400 eV": 30.33, "As_d and Sb at 400 eV": 27.19, "As_sv_GW and Sb_sv_GW at 900 eV": 30.57}, "error_in_%": {"As and Sb at 400 eV": -0.9, "As_d and Sb at 400 eV": -11.2, "As_sv_GW and Sb_sv_GW at 900 eV": -0.1}}, {"distance_Å": 1.5, "all_electrons_eV": 18.39, "VASP_eV": {"As and Sb at 400 eV": 18.58, "As_d and Sb at 400 eV": 17.8, "As_sv_GW and Sb_sv_GW at 900 eV": 18.37}, "error_in_%": {"As and Sb at 400 eV": 1.0, "As_d and Sb at 400 eV": -3.2, "As_sv_GW and Sb_sv_GW at 900 eV": -0.1}}, {"distance_Å": 1.6, "all_electrons_eV": 10.02, "VASP_eV": {"As and Sb at 400 eV": 10.18, "As_d and Sb at 400 eV": 10.24, "As_sv_GW and Sb_sv_GW at 900 eV": 9.981}, "error_in_%": {"As and Sb at 400 eV": 1.6, "As_d and Sb at 400 eV": 2.3, "As_sv_GW and Sb_sv_GW at 900 eV": -0.3}}, {"distance_Å": 1.8, "all_electrons_eV": 0.461, "VASP_eV": {"As and Sb at 400 eV": 0.511, "As_d and Sb at 400 eV": 0.618, "As_sv_GW and Sb_sv_GW at 900 eV": 0.44}}, {"distance_Å": 2.0, "all_electrons_eV": -3.593, "VASP_eV": {"As and Sb at 400 eV": -3.581, "As_d and Sb at 400 eV": -3.579, "As_sv_GW and Sb_sv_GW at 900 eV": -3.6}}, {"distance_Å": 2.2, "all_electrons_eV": -4.898, "VASP_eV": {"As and Sb at 400 eV": -4.902, "As_d and Sb at 400 eV": -4.899, "As_sv_GW and Sb_sv_GW at 900 eV": -4.901}}]}, "run_times": ["a free atom's levels in PySCF, in r²SCAN and then Hartree–Fock, to choose its frozen core, 2 runs (1 atoms): 3 to 17 s each on 16 vCPUs (AMD EPYC, Intel Xeon).", "all-electron runs of a free atom in PySCF: a search of its configurations in r²SCAN, and then LDA, PBE0, ωB97M-V, Hartree–Fock, MP2 and CCSD(T), 2 runs (1 atoms): 27 to 137 s each on 16 vCPUs (AMD EPYC, Intel Xeon).", "all-electron runs of the pair at each distance in PySCF: a search of its configurations in r²SCAN, and then LDA, PBE0, ωB97M-V, Hartree–Fock, MP2 and CCSD(T) (2 atoms): 2,430 s on 32 vCPUs (AMD EPYC).", "a search of the pair's configurations, in all-electron Hartree–Fock in PySCF (2 atoms): 572 s on 16 vCPUs (AMD EPYC).", "all-electron r²SCAN single points without spin in PySCF, of the pair and its atoms (2 atoms): 106 s on 16 vCPUs (AMD EPYC)."]}